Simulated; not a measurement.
{"property": "capture of carriers at a defect's level", "host": "zinc-blende CdTe", "formula": "CdTe", "space_group": "F-43m", "defect": "a vacancy of Te", "symbol": "v_Te", "level": "(+1/0)", "series": ["Capture at the levels of v_Te in zinc-blende CdTe", "Capture at the (+1/0) level of v_Te in zinc-blende CdTe, alone and with a neighbouring defect", "Capture at the (+1/0) level of defects on a site of Te in zinc-blende CdTe", "Capture at the (+1/0) level of a vacancy on an anion's site, in several hosts"], "method": "Every value is calculated by DFT, and not measured, in our plane-wave PAW DFT code. Each is under its method's name: the screened hybrid HSE06; DD-r²SCAN, which is r²SCAN with a share of 1/ε∞ = 0.133 of unscreened exact exchange; the middle-range hybrid HISS; or plain r²SCAN, whose gap is too narrow. The cell has 216 sites, on r²SCAN's lattice, with one mean-value k-point and smooth cutoffs centred on 330 eV (HSE06 and HISS) and 540 eV (DD-r²SCAN and r²SCAN). The defect's runs and the band edges take large frozen cores for Cd and Te. Each charge's start came from a search of many sites, shapes and spins in r²SCAN and HSE06, on an earlier build. HSE06 relaxed those starts. To find two states that a downhill path joins, one charge's structure is then given the other charge and relaxed. Each method relaxed both states at those spins, and followed each along the line through the minima, with closed shells kept unpolarised. Lower electronic states were searched for at both minima's structures, and not at the other points. The points take a looser SCF tolerance than the default, which moved a test's energy by under 0.2 meV. Where the carrier leaves its orbital on the defect, the difference of the two curves is extended as a straight line. Levels have Kumagai and Oba's correction (Phys. Rev. B 89, 195205), and count from that method's own band edges. The ions beyond the cell are added, as a second vibration that a point charge displaces, to the relaxation energies, Huang–Rhys factors, light, barriers and cross-sections. Cross-sections follow Alkauskas, Yan and Van de Walle (Phys. Rev. B 90, 075202), on each method's anharmonic curves. All take HSE06's electron–phonon coupling with the bands within 26 meV of the edge, uncorrected for the cell's charge, and a point charge's Sommerfeld factor at HSE06's harmonic mean mass. That analysis is by our own code. There is no spin–orbit coupling, dispersion term, vibrational entropy or narrowing of the gap by vibrations.", "lab_check": {"result": "This kind missed most of the marks that were set before it was compared with measurements. Only its levels passed. The figures are HSE06's, mostly for Si, Ge and GaN, and no gate oxide or silicon nitride was checked.", "levels": "Passed in HSE06 and DD-r²SCAN, and missed in the other two. 55 of 57 were found, and missed by 0.13 eV on average (10% of the gap), and by up to 0.67. DD-r²SCAN's missed by 0.13, HISS's by 0.18 and r²SCAN's by 0.28. Differences within a host missed by 0.14 eV, which is 90% of their mean size, though those over 0.2 eV had the right sign in 93% of pairs. The only three in oxides (Ga₂O₃ and ZnO) were all about 0.4 eV too shallow (34 to 71% of their depth). HSE06's gaps of GaN and AlN are 8% too narrow, and the other hybrids' 5 to 16% too wide. Oxides' gaps may be further off.", "relaxation_energies": "Missed. 20 were too large by 0.17 eV on average (53% of the measured mean), as an offset and not a factor, and the other hybrids' were larger still. In GaN about 0.07 eV of that comes from how the measured ones are defined. Changes within a host were good to 28%, and those over 0.1 eV had the right sign in 96% of pairs. Ten phonon energies were 37% too low, largely as they leave out the ions beyond the cell.", "light": "Missed. All 16 energies were too low, by 0.45 eV on average (17%; DD-r²SCAN's missed by 12% and HISS's by 11%) and by up to 1.3 in ZnO, though changes over 0.2 eV within a host all had the right sign. Ten widths in GaN were within 11% on average, but their order was unreliable.", "cross_sections": "Missed badly. 30 of 44 got a value. The 16 that release under three times their relaxation energy were off by a median factor of 10, and by up to 10⁵. The other 14 were off by a median factor of about 6,000, and by up to 10¹⁰ or more, nearly all too low, as were all 7 at attractive centres.", "barriers": "Missed. The cross-sections' own had a value for only 11, which missed by 0.02 eV on average, or as much as their size. Of the 16 classical barriers on the curves, 8 were under 0.1 eV, and the rest were 0.12 to 2.3 eV. So a high barrier or a small cross-section here doesn't show that the real capture is slow."}, "known_error": "A random sample, of 69 levels of 25 defects, was repeated in HSE06 in a cell about twice as large, at one k-point. In gaps over 2 eV the levels moved by 0.3% of the gap on average, the relaxation energies by 1.5% of their mean and the barriers by 5% of theirs. In narrower gaps those were 1.3%, 7% and 27%, the last mostly in a few cases. Cross-sections typically moved under twofold, but at worst by over 10⁵ (in Ge). By the later, fuller set of those repeats, about one in nine distances between the minima, and one in seven Huang–Rhys factors, moved by 10% or more. Searching 26 crossings in all coordinates changed their barriers by about 20% of their mean, and lowered 5 by over 0.1 eV. In a small cell, VASP's HSE06 repeated 172 sums of the two relaxation energies to 0.3% of their mean in the wider gaps, and to 0.5% in the narrower. In one more it ended in another electronic state, and was 55% higher. A barrier that rests on an extended curve is rough. Searching 61 defects again, with three times the random moves, found a lower state at 7 of their 183 stable charges (4%).", "definitions": "Q is the mass-weighted distance along the straight line from the higher charge's minimum (x = 0) to the lower's (x = 1). A charge's relaxation energy is its energy at the other's structure above its own minimum. Its phonon energy is from the cell's curvature along Q about that minimum, and its Huang–Rhys factor counts the phonons in its relaxation. A barrier on the curves is the least classical energy at which the two states meet, with the carrier at its band's edge. Tunnelling or a crossing off the line can make a real activation energy far lower, and a repulsive centre's field adds to it. Marcus's is (released − λ)²/4λ, for the mean relaxation energy λ, where the two are within twofold. A capture is inverted if it releases more than the final charge's relaxation energy. Light's energies are vertical ones, between the level and that band's edge. They're given where they lie in the gap and both charges keep the carrier on the defect, and don't show that it glows. A width is at half height, for a Gaussian. It takes one vibration along the line for all those in the cell, and so is narrower than they would give wherever soft and stiff ones both take part. A cross-section is for direct capture by many phonons alone, into one final structure, and is the coefficient over √(3kT/m), with the density-of-states mass. It leaves out capture through excited or hydrogen-like states, other vibrations, Auger capture and light, so a real one can be far larger. The carrier is taken to be in its band, though many oxides trap holes by themselves. A host's atom between the sites, with an empty site beside it, has sometimes just swung aside by about 1 Å, with its bonds whole. A small v is a vacancy.", "notes_with_values_in_HSE06_unless_they_name_another_method": ["Some of these results are doubtful; see the notes after them."], "band_gap_eV": {"HSE06": 1.51, "DD-r²SCAN": 1.8, "HISS": 1.85, "r²SCAN": 1.17}, "level_above_valence_band_eV": {"HSE06": 0.62, "DD-r²SCAN": 0.72, "HISS": 0.9, "r²SCAN": 0.27}, "distance_between_the_minima_u½Å": {"HSE06": 18.52, "DD-r²SCAN": 18.94, "HISS": 18.63, "r²SCAN": 18.83}, "longest_move_of_an_atom_Å": {"HSE06": 1.42, "DD-r²SCAN": 1.47, "HISS": 1.43, "r²SCAN": 1.46}, "part_of_each_relaxation_energy_from_ions_beyond_the_cell_eV": 0.04, "states": [{"charge": 1, "net_spin_μB": 1, "structure_in_HSE06": "A 4-fold site of Te is empty.", "relaxation_is_a_rough_one_from_an_extended_curve_in": "r²SCAN", "relaxation_energy_eV": {"HSE06": 0.64, "DD-r²SCAN": 0.66, "HISS": 0.81, "r²SCAN": 0.52}, "phonon_energy_meV": {"HSE06": 5, "DD-r²SCAN": 5, "HISS": 5, "r²SCAN": 5}, "Huang_Rhys_factor": {"HSE06": 120.0, "DD-r²SCAN": 120.0, "HISS": 150.0, "r²SCAN": 100.0}}, {"charge": 0, "net_spin_μB": 0, "structure_in_HSE06": "A 4-fold site of Te is empty. Of the host's other atoms, these have drawn together: Cd–Cd from 4.64 to 2.84 Å.", "relaxation_energy_eV": {"HSE06": 1.15, "DD-r²SCAN": 1.24, "HISS": 1.19, "r²SCAN": 1.16}, "phonon_energy_meV": {"HSE06": 13, "DD-r²SCAN": 14, "HISS": 14, "r²SCAN": 13}, "Huang_Rhys_factor": {"HSE06": 86.0, "DD-r²SCAN": 91.0, "HISS": 86.0, "r²SCAN": 86.0}}], "electron_capture": {"reaction": "v_Te(+1) + e⁻ → v_Te(0)", "centre": "attractive", "energy_released_eV": {"HSE06": 0.9, "DD-r²SCAN": 1.08, "HISS": 0.94, "r²SCAN": 0.9}, "barrier_on_the_curves_eV": {"HSE06": 0.05, "DD-r²SCAN": 0.03, "HISS": 0.05, "r²SCAN": 0.05}, "Marcus's_barrier_eV": {"HSE06": 0.0, "DD-r²SCAN": 0.0, "HISS": 0.0}, "absorbed_light_that_frees_the_carrier_eV": {"DD-r²SCAN": 1.74, "HISS": 1.75}, "doubts_on_the_cross_section": "A value over 4.4e-13 cm² passes what s-wave scattering allows at 300 K, so it only shows that the capture is very fast.", "direct_multiphonon_cross_section_at_300_K_cm²": {"HSE06": 2.8e-13, "DD-r²SCAN": 1e-12, "HISS": 2.8e-13, "r²SCAN": 2.6e-13}, "its_range_among_the_hybrids_in_decades": 0.6, "in_HSE06": {"coupling_eV_per_u½Å": 0.018, "coupling_taken_at": "v_Te(0)", "Sommerfeld_factor_at_300_K": 4.8, "coefficient_at_300_K_cm³_per_s": 1.1e-05, "cross_section_cm²": {"150 K": 1.3e-13, "450 K": 2.9e-13}, "its_activation_energy_near_300_K_eV": 0.01}}, "hole_capture": {"reaction": "v_Te(0) + h⁺ → v_Te(+1)", "centre": "neutral", "energy_released_eV": {"HSE06": 0.62, "DD-r²SCAN": 0.72, "HISS": 0.9, "r²SCAN": 0.27}, "barrier_rests_on_an_extended_curve_in": "DD-r²SCAN, HISS and r²SCAN", "barrier_on_the_curves_eV": {"HSE06": 0.0, "DD-r²SCAN": 0.01, "HISS": 0.01, "r²SCAN": 0.07}, "Marcus's_barrier_eV": {"HSE06": 0.02, "DD-r²SCAN": 0.01, "HISS": 0.0}, "emitted_light_eV": {"DD-r²SCAN": 0.06, "HISS": 0.1}, "direct_multiphonon_cross_section_at_300_K_cm²": {"HSE06": 1.9e-14, "DD-r²SCAN": 1.9e-14, "HISS": 1.3e-14, "r²SCAN": 1.3e-15}, "its_range_among_the_hybrids_in_decades": 0.2, "in_HSE06": {"coupling_eV_per_u½Å": 0.0016, "coupling_taken_at": "v_Te(+1)", "Sommerfeld_factor_at_300_K": 1.0, "coefficient_at_300_K_cm³_per_s": 2.6e-07, "cross_section_cm²": {"150 K": 3.7e-14, "450 K": 1.3e-14}, "its_activation_energy_near_300_K_eV": -0.02}}, "agreement_between_methods": {"the_level_lies": {"in the gap's lower half": "HSE06, DD-r²SCAN, HISS and r²SCAN"}, "the_lower_barrier_on_the_curves_is": {"neither, within 0.05 eV or both too high": "HSE06, DD-r²SCAN, HISS and r²SCAN"}, "the_electron's_capture_is": {"not inverted": "HSE06, DD-r²SCAN, HISS and r²SCAN"}, "the_hole's_capture_is": {"not inverted": "HSE06 and r²SCAN", "inverted": "DD-r²SCAN and HISS"}, "range_of_λ_among_the_hybrids_as_percent_of_its_mean": 11}, "atoms_in_HSE06": {"orbital_that_takes_the_carrier": "By Löwdin's projections at x = 0.5 and one k-point, which can make like atoms differ, it has 36% on Cd1 (mostly s), 18% on Cd2 (mostly s), 6% on Te3 (mostly p) and 6% on Te2 (mostly p), and 5% on the half of the atoms that is furthest from the defect.", "bonds_and_near_distances_that_change_most_Å_from_+1_to_0": ["Cd1–Cd2 4.740 → 2.843", "Cd3–Cd2 5.552 → 4.604", "Cd4–Cd2 5.565 → 4.621", "Cd2–Te4 2.777 → 3.141", "Te5–Cd2 2.761 → 2.985", "Te6–Cd2 2.761 → 2.983", "Cd1–Te1 2.926 → 3.140", "Cd1–Cd4 4.763 → 4.620", "Cd5–Te7 2.825 → 2.889"], "shortest_distances_between_a_vacancy's_neighbours_Å": ["Cd–Cd 4.74 → 2.84 (4.64 in the perfect crystal)", "Cd–Cd 4.74 → 4.60 (4.64 in the perfect crystal)", "Cd–Cd 4.76 → 4.62 (4.64 in the perfect crystal)", "Cd–Cd 5.55 → 4.60 (4.64 in the perfect crystal)", "Cd–Cd 5.57 → 4.62 (4.64 in the perfect crystal)", "Cd–Cd 5.57 → 5.60 (4.64 in the perfect crystal)"], "columns": "atom | place at x = 0, in Å from the defect's middle | move to x = 1, in Å | moments at x = 0 and 1, in μB | Bader charges likewise", "nearest_atoms": ["Cd1 | -1.40 -1.39 -1.39 | -0.04 0.39 0.39 | 0.48 0.00 | 0.32 0.38", "Cd2 | -1.99 1.94 1.93 | 0.56 -0.93 -0.93 | 0.04 0.00 | 0.60 0.38", "Cd3 | 1.93 1.94 -1.99 | 0.01 0.04 0.02 | 0.04 0.00 | 0.60 0.60", "Cd4 | 1.95 -2.00 1.95 | 0.01 0.02 0.04 | 0.04 0.00 | 0.60 0.61", "Te1 | -0.03 -3.22 -3.22 | -0.10 0.20 0.20 | 0.06 0.00 | -0.61 -0.63", "Te2 | -3.22 -3.22 -0.03 | 0.00 0.04 0.00 | 0.06 0.00 | -0.61 -0.63", "Te3 | -3.22 -0.03 -3.22 | 0.00 0.00 0.04 | 0.06 0.00 | -0.62 -0.63", "Te4 | 0.03 3.28 3.28 | -0.15 -0.26 -0.26 | 0.00 0.00 | -0.62 -0.63", "Te5 | -3.32 -0.06 3.31 | 0.10 0.09 -0.12 | 0.01 0.00 | -0.61 -0.63", "Te6 | -3.32 3.31 -0.06 | 0.10 -0.12 0.09 | 0.01 0.00 | -0.61 -0.63", "Cd5 | -1.64 4.94 4.94 | 0.04 -0.17 -0.17 | 0.00 0.00 | 0.62 0.64", "Te7 | 0.01 6.56 6.56 | -0.04 -0.08 -0.08 | 0.00 0.00 | -0.62 -0.63"]}, "curves_in_HSE06": {"columns": "x | Q in u½Å | the cell's energy in eV above its own minimum, of v_Te(+1) | of v_Te(0). Brackets mark a point that the curve leaves out, as one charge's electrons are changing their state there or before it, and a dash one that wasn't obtained.", "points": ["-0.84 | -15.60 | 1.054 | (2.260)", "-0.63 | -11.70 | 0.576 | (1.818)", "-0.42 | -7.80 | 0.239 | (1.478)", "-0.21 | -3.90 | 0.053 | (1.253)", "0.00 | 0.00 | 0.000 | 1.105", "0.10 | 1.85 | 0.009 | 1.038", "0.20 | 3.70 | 0.032 | 0.961", "0.30 | 5.56 | 0.064 | 0.865", "0.40 | 7.41 | 0.101 | 0.749", "0.50 | 9.26 | 0.142 | 0.614", "0.60 | 11.11 | 0.191 | 0.465", "0.70 | 12.96 | 0.252 | 0.310", "0.80 | 14.82 | 0.334 | 0.164", "0.90 | 16.67 | 0.447 | 0.049", "1.00 | 18.52 | 0.601 | 0.000", "1.18 | 21.80 | (1.012) | 0.276", "1.25 | 23.12 | – | 0.648", "1.33 | 24.72 | – | 1.478", "1.41 | 26.06 | – | 2.695"]}, "host_crystal": {"primitive_cell_Å": ["3.2787 -3.2787 0.0000", "-3.2787 0.0000 -3.2787", "3.2787 3.2787 0.0000"], "supercell_matrix": [[-3, -6, -3], [-3, 0, 3], [-3, 0, -3]], "nearest_image_Å": 19.7, "means_over_directions_in_r²SCAN": {"optical_permittivity": 7.52, "static_permittivity": 10.7, "mean_longitudinal_optical_phonon_meV": 20}, "masses_of_one_band_and_valley_in_HSE06": {"electron": {"density_of_states": 0.097, "harmonic_mean": 0.097}, "hole": {"density_of_states": 0.79, "harmonic_mean": 0.22}}}, "notes_on_the_results": {"notes_with_values_in_HSE06_unless_they_name_another_method": ["v_Te(+1) is never the lowest charge (a negative U), by at least 0.51 eV: +2 and 0 are equal at 1.13 eV from the valence band's edge.", "In HSE06, DD-r²SCAN, HISS and r²SCAN an atom moves by over 0.6 Å, so one straight vibration describes the change only roughly."]}, "run_times": ["HSE06 relaxation and search for lower electronic states in our DFT code, 3 runs (215 atoms): 42 to 79 s each on one H100.", "HSE06 in our DFT code: both charges' relaxations, the points of both curves, and the searches for lower electronic states (215 atoms): 574 s on one H100.", "HSE06 relaxation of the perfect supercell, and band edges in the primitive cell, in our DFT code (216 atoms): 21 s on one H100.", "HSE06 electron–phonon couplings with the band edges in our DFT code (215 atoms): 302 s on one H100.", "DD-r²SCAN in our DFT code: both charges' relaxations, the points of both curves, and the searches for lower electronic states (215 atoms): 1,338 s on one H100.", "DD-r²SCAN relaxation of the perfect supercell, and band edges in the primitive cell, in our DFT code (216 atoms): 25 s on one H100.", "HISS in our DFT code: both charges' relaxations, the points of both curves, and the searches for lower electronic states (215 atoms): 506 s on one H100.", "HISS relaxation of the perfect supercell, and band edges in the primitive cell, in our DFT code (216 atoms): 27 s on one H100.", "r²SCAN in our DFT code: both charges' relaxations, the points of both curves, and the searches for lower electronic states (215 atoms): 5,953 s on 32 vCPUs (AMD EPYC).", "r²SCAN relaxation of the perfect supercell, and band edges in the primitive cell, in our DFT code (216 atoms): 107 s on 32 vCPUs (Intel Xeon)."]}